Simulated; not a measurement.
{"formula": "Ba5As2O2", "space_group": "Ima2", "property": "Bader charges", "method": {"name": "r²SCAN+rVV10, with Bader's analysis of the density", "program": "our DFT code", "known_error": "In our tests on over 100 crystals, our DFT code's and VASP's mean charges of an element differed by 0.01 e in the median, and by about 0.3 e at most, in perchlorates, where our DFT code's match a calculation with all the electrons."}, "notes": ["A Bader charge is not an oxidation state: in a salt it's usually smaller, and in an alloy it also counts how the atoms share the space.", "Our own script averages the atoms' charges, and gives any maximum of the density on a bond between two like atoms of a non-metal or metalloid to those atoms.", "The remaining notes are on the crystal's structure and ground state.", "The gap in r²SCAN+rVV10 is typically 20 to 30% too narrow, by our tests."], "values": {"mean_charges_e": {"Ba": 1.35, "As": -1.9, "O": -1.47}, "mean_basin_volumes_Å3": {"Ba": 29.5, "As": 49.9, "O": 19.0}}, "structure": {"cell": {"a": 20.949, "b": 7.514, "c": 7.258}, "sites": [["Ba", "4b", 0.25, 0.1224, 0], ["Ba", "8c", 0.0109, 0.2456, 0.1398], ["Ba", "8c", 0.1413, 0.5526, 0.9161], ["As", "8c", 0.1092, 0.5158, 0.3832], ["O", "4a", 0, 0, 0.3949], ["O", "4b", 0.25, 0.0694, 0.3518]], "relaxed_in": "r²SCAN+rVV10", "starting_structure": "a calculated one from the Open Quantum Materials Database"}, "ground_state": {"method": "r²SCAN+rVV10", "program": "our DFT code", "energy_above_hull_meV_per_atom": 21, "magnetic_order": "none"}, "run_times": {"this_property": ["Our DFT code, r²SCAN+rVV10 single point with Bader charges (18 atoms, 75 k-points): 29 s on 16 vCPUs (AMD EPYC)."]}}